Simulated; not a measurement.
{"formula": "MgIn2S4", "space_group": "I-42m", "property": "refractive index and optical absorption", "method": {"name": "r²SCAN+rVV10 by independent particles, moved to HSE06's gap, without excitons, local fields, phonons or spin–orbit coupling", "program": "dft", "known_error": "In our tests on 54 crystals with direct gaps over 1.2 eV, it missed the refractive index measured below the gap by 3% on average, while Abbe numbers were about a quarter too high, and absorption near the edge was often only half the measured."}, "notes": ["The onsets share the error of HSE06's gap. In our tests on 150 semiconductors to which it gave 1 to 4 eV, HSE06 missed the measured gap by 0.3 eV on average, and was up to about 1 eV too narrow in ionic ones.", "The remaining notes are on the crystal's structure and ground state.", "The gap in r²SCAN+rVV10 is typically 20 to 30% too narrow, by our tests."], "structure": {"cell": {"a": 5.543, "c": 11.323}, "sites": [["Mg", "2a", 0, 0, 0], ["In", "4d", 0, 0.5, 0.25], ["S", "8i", 0.2378, 0.2378, 0.3831]], "relaxed_in": "r²SCAN+rVV10", "starting_structure": "a calculated one from the Alexandria database"}, "values": {"refractive_index_at_long_wavelengths": 2.24, "electronic_permittivity": 5.03, "refractive_index_at_589_nm": 2.36, "refractive_index_at_589_nm_by_polarisation": {"across c": 2.35, "along c": 2.37}, "birefringence_at_long_wavelengths": 0.022, "birefringence_at_589_nm": 0.021, "abbe_number": 13, "onset_of_direct_absorption_at_1_per_μm_eV": 2.83, "onset_above_band_gap_eV": 0.04, "onset_of_direct_absorption_at_10_per_μm_eV": 3.92, "direct_absorption_at_589_nm_per_μm": 0, "efficiency_of_an_ideal_solar_cell_0.5_μm_thick_by_direct_absorption_percent": 6.5}, "ground_state": {"method": "r²SCAN+rVV10", "program": "dft", "energy_above_hull_meV_per_atom": 60, "magnetic_order": "none"}, "notes_on_the_results": {"notes": ["Every transition is moved up by 0.60 eV, which makes the least direct gap 2.79 eV, as in HSE06. That is also its band gap.", "The transition across r²SCAN+rVV10's least direct gap, at Γ, is allowed: its Kane energy 2|p|²/m is 4.37 eV, as a mean over polarisations (6.6 across c and 0.00 along c). That is summed over the 2 transitions within about 0.03 eV of the lowest.", "Some polarisation reaches 1 per μm at 2.81 eV, and at 3.01 eV all of them do, a spread of 0.20 eV. By axis, it is first reached at 2.81 eV across c and 3.01 eV along c.", "Up to 10 eV, the mean ε₂, smoothed by 0.1 eV, has peaks of 8.7 at 7.0 eV and 8.1 at 8.2 eV.", "Sunlight (AM1.5G) offers 3.2 mA/cm² above the band gap of 2.79 eV, of which a film 500 nm thick on a mirror, with no reflection at its front, absorbs 2.8. With only the radiative loss of a perfect absorber with that gap, a film's efficiency would be 6.5%.", "The remaining notes are on the crystal's structure and ground state.", "The crystal lies 60 meV per atom above another structure of this formula, one from the Materials Project in space group Fd-3m."]}, "run_times": {"this_property": ["HSE06 single point with band energies (7 atoms, 75 k-points, bands at 4 k-points): 18 s on 16 vCPUs (AMD EPYC).", "r²SCAN+rVV10 single point with independent-particle optics (7 atoms, 5×5×5 k-mesh, 63 bands, k·p interpolation between the k-points): 31 s on 4 vCPUs (AMD EPYC).", "r²SCAN+rVV10 single point with independent-particle optics (7 atoms, 5×5×5 k-mesh, 1 k-point for the optics, 13 empty bands): 21 s on 4 vCPUs (AMD EPYC).", "Together these used 8.3 vCPU-minutes."]}}